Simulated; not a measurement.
{"formula": "NiIr", "space_group": "Pmma", "property": "relaxed structure and formation energy", "method": {"name": "r²SCAN", "program": "our DFT code", "known_error": "On magnetic metals in our tests, it missed measured formation enthalpies by 0.08 eV per atom and volumes by 2% on average. Its competing phases and elements may have used any of our builds. Put on one zero, their energies agreed within 0.13 meV per atom in nine of ten, but about one magnetic run in fifty ended in another state."}, "notes": ["A learned potential took the relaxation's first steps, and DFT finished it. No distortion of lower symmetry was looked for, except any that an order of spins or orbitals brings, so the crystal may be unstable against one.", "The values with spin–orbit coupling rest on a further run, with no atom moved and the spins started along c. All the others leave it out. In our tests on six compounds, our DFT code and VASP differed by 0.01 eV per atom on average in the coupling's effect on the formation energy.", "The hull is built from a list of measured and predicted phases of these elements, in the same method. Most of those were relaxed by a learned potential and then loosely by DFT, which in a few left the potential's cell as it was.", "In our tests the cohesive energies of 22 transition metals missed by 0.4 eV per atom on average, and a compound carries its elements' errors in proportion.", "The states at the Fermi level are averaged over about 0.1 eV.", "The formation energy is relative to ferromagnetic fcc Ni and fcc Ir."], "caution": "Some of these results are doubtful; see the notes after them.", "structure": {"cell": {"a": 4.241, "b": 2.685, "c": 4.374}, "sites": [["Ni", "2e", 0.25, 0, 0.1696], ["Ir", "2f", 0.25, 0.5, 0.6745]], "relaxed_in": "r²SCAN", "before_relaxation": {"source": "a calculated one from the Open Quantum Materials Database", "space_group": "Pmma", "cell": {"a": 4.262, "b": 2.703, "c": 4.41}, "sites": [["Ni", "2e", 0.25, 0, 0.1646], ["Ir", "2f", 0.25, 0.5, 0.6716]]}}, "values": {"formation_energy_eV_per_atom": 0.069, "energy_above_hull_meV_per_atom": 90, "cohesive_energy_eV_per_atom": 5.82, "band_gap_eV": 0.0, "states_at_fermi_level_per_eV_per_atom": 1.2, "unenhanced_sommerfeld_coefficient_mJ_per_K2_per_mol_of_atoms": 2.83, "density_g_per_cm3": 16.73, "volume_Å3_per_atom": 12.45, "magnetic_order": "antiferromagnetic", "kind_of_order_is_decided_in_this_method": false, "net_moment_μB_per_formula_unit": 0.0, "formation_energy_with_spin_orbit_eV_per_atom": 0.051, "band_gap_with_spin_orbit_eV": 0.0, "states_at_fermi_level_with_spin_orbit_per_eV_per_atom": 1.23, "dimensions_of_bonding": 3, "is_polar": false, "nearest_neighbours_Å": {"Ni–Ir": 2.55}, "neighbours": {"Ni": "8 Ir (2 at 2.55, 2 at 2.58 and 4 at 2.60 Å) and 4 Ni (2 at 2.59 and 2 at 2.68 Å) [anticuboctahedron]", "Ir": "8 Ni (2 at 2.55, 2 at 2.58 and 4 at 2.60 Å) and 4 Ir (2 at 2.61 and 2 at 2.68 Å) [anticuboctahedron]"}, "lowest_mixture_of_other_formulas": [{"formula": "NiIr2", "space_group": "Immm", "share_of_atoms": 0.75, "formation_energy_eV_per_atom": -0.007, "structure_is_from": "Alexandria"}, {"formula": "Ni", "share_of_atoms": 0.25}], "energy_above_that_mixture_meV_per_atom": 74}, "notes_on_the_results": {"notes": ["The crystal lies 90 meV per atom above another structure of this formula, one from Alexandria in space group I4_1/amd. That structure has a formation energy of −0.021 eV per atom and 12.4 Å³ per atom, and is listed with 4 atoms in its primitive cell. On its own mesh of k-points, that structure's gap is zero in r²SCAN.", "The magnetic order is undecided, since the lowest states are too close to rank with confidence. DFT often gives a metal weak moments that the real one lacks, so this one's may not be real.", "The moments vanish in a run with spin–orbit coupling, so the magnetic order that is given may exist only without it."]}, "run_times": {"relaxation_and_ground_state": ["The learned potential PET-OMat, first guess at the structure, which DFT may not use (4 atoms): 10 s on 4 vCPUs (AMD EPYC).", "Our DFT code, r²SCAN single point, 31 runs: from 4 s (4 atoms, 672 k-points, light settings) to 46 s (8 atoms, 7×7×7 k-mesh, spin-polarised, light settings) on 4 vCPUs, summing to 7.6 min.", "Our DFT code, r²SCAN single point (8 atoms, 2,178 k-points, spin-polarised): 52 s on 16 vCPUs (Intel Xeon).", "Our DFT code, r²SCAN relaxation, 2 runs (4 atoms, 720 k-points): 17 s (6 steps) and 22 s (5 steps) on 4 vCPUs (Intel Xeon).", "Our DFT code, r²SCAN relaxation, 3 runs: from 7 s (4 atoms, 4,356 k-points, 6 steps) to 1.8 min (8 atoms, 2,178 k-points, spin-polarised, 5 steps) on 16 vCPUs, summing to 2.2 min.", "Our DFT code, r²SCAN single point with band energies (8 atoms, 2,178 k-points, bands at 360 k-points, spin-polarised): 19 s on 16 vCPUs (AMD EPYC).", "Our DFT code, r²SCAN single point with density of states (8 atoms, 216 k-points, 1,728-point k-mesh for the density of states, spin-polarised): 26 s on 16 vCPUs (Intel Xeon).", "Our DFT code, r²SCAN+SOC single point with density of states, 2 runs (8 atoms, 216 k-points, 1,728-point k-mesh for the density of states): 51 s to 1.7 min each on 16 vCPUs (Intel Xeon).", "Our DFT code, r²SCAN+SOC single point with density of states (8 atoms, 216 k-points, 1,728-point k-mesh for the density of states): 16 min on 16 vCPUs (Intel Xeon).", "Together these used 6.5 vCPU-hours."]}}